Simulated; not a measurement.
{"material": "Two layers of CdI₂, antiparallel", "series": ["One layer on CdI₂, antiparallel, on a common lattice: the upper layer changes", "CdI₂ on one layer, antiparallel, on a common lattice: the lower layer changes", "Bilayers of one compound, octahedral (T), in which one layer is the mirror image of the other: the compound changes"], "method": "Plane-wave PAW DFT in VASP, with static nuclei and a dipole correction, for a free-standing stack. It's relaxed in r²SCAN+rVV10 at 380 eV and 9×9 k-points, and again in each of rev-vdW-DF2, optB86b-vdW and LDA, on that method's own lattice. The lattice is the lone layer's. HSE06-D3(BJ) gives single points on the r²SCAN+rVV10 structures, at 350 eV and 6×6 k-points. Levels are generalised Kohn–Sham ones, on the mesh and the lines of symmetry, or for HSE06 on its mesh and at the main method's edges and valleys. Spin–orbit coupling is left out unless it's named, and starts with spin were tried in r²SCAN+rVV10. Each layer's type of structure is assumed, and it may never have been made in that form. The whole upper layer is shifted along the cell's long diagonal, and at each shift only its mean place in the plane is held. Each stacking keeps its symmetry, which in the hollows is threefold. Barriers and stresses are read from a Fourier series through those energies and slopes. Real bilayers switch by moving their walls, so the barrier gives no coercive field. The FFT grids are set by hand, so that compared runs share them, and VASP warns wherever one is under its accurate size.", "definitions": "In the eclipsed stacking the facing anions lie over each other, and the hollow ones are a third and two thirds of the cell's long diagonal from it. A stacking's letters are its planes' sites from the bottom, with capitals for the anions and a space between layers. Two layers are parallel if the sites run the same way from the first plane of each to its second. The binding energy is against the layers alone on the same lattice, per area of one interface, and a spacing is between the facing planes of atoms. The potential's step is the electrostatic potential in the vacuum above less that below, and so is positive where the dipole points up. An electron's vacuum level is that much higher below than above. The polarisation is the dipole per area, which is ε₀ times the step. The moved electrons are those that cross the middle of a gap as the layers are put together.", "known_errors": ["Against measurements, r²SCAN+rVV10's mean absolute error, as a share of their mean, is 16% for the steps of BN's and four dichalcogenides' parallel stacks of 2 to 6 layers (chiefly Wang et al., arXiv:2108.07659, and Cao et al., arXiv:2407.20303; 14 values, mostly too low; 18% in changes between like cases, with 13 of 16 the right way; mark met); 2.8% for a BN bilayer's steps up to 1.7 GPa (arXiv:2609.30491; 5 values, mostly too high; 13% in changes between like cases, with 10 of 10 the right way; mark met); 6% for the splittings at K between the layers of WSe₂ (2 values; 36% in changes between like cases, with 1 of 1 the right way; mark met); 7% for bilayers' shear modes (10 values, mostly too low; 29% in changes between like cases, with 4 of 4 the right way; mark met); 6% for their breathing modes (7 values, mostly too low; 48% in changes between like cases, with 5 of 5 the right way; mark met); 51% for a shear wall's width in WS₂ (Weston et al., arXiv:1911.12664, who don't define it; 1 value, too high; mark missed); 0.3% for hexagonal layers' lattice constants, against their bulk crystals' (11 values, mostly too high; 2.2% in changes between like cases, with 53 of 53 the right way; mark met); 1.6% for the distances between layers' middles, against their bulk crystals' (13 values, mostly too high; 3.4% in changes between like cases, with 67 of 67 the right way; mark met). The marks are our own, and were set beforehand.", "Barriers and binding energies weren't checked against measurements. In an early sample of these bilayers, the bridge's energy differs from the RPA's by 6% (40 cases, and 30% at worst) in r²SCAN+rVV10, and by 77% (40 cases, mostly above, and 124% at worst) in HSE06-D3(BJ). Neither the RPA nor HSE06-D3(BJ) has its own spacings, on which that energy depends steeply.", "The LDA has no long-range dispersion. Its binding energies in an early sample of bilayers differ from r²SCAN+rVV10's by 34% (144 cases, mostly below, and 50% at worst).", "In an early sample, Quantum ESPRESSO differs from VASP by 7% (47 cases, mostly below, and at worst −9.9 against +1.9 mV) in the step, and 11% (56 cases, mostly below, and 18% at worst) in the bridge's energy. Each such percentage is the sum of the differences' sizes over the sum of the values'. A later case can differ by more than the sample's worst.", "A Janus layer's own step differs between the codes through Quantum ESPRESSO's potentials, which were made for PBE. In one MoSSe layer its step is 11% under VASP's with PseudoDojo's and 5% over with SG15's, while harder potentials move VASP's by under 2%.", "Band edges and gaps weren't checked against measurements. These methods' gaps, HSE06's included, are usually under a free layer's quasiparticle gap."], "layers_from_the_bottom": [{"layer": "CdI₂", "structure": "octahedral (T)", "r²SCAN+rVV10": {"own_lattice_constant_A": 4.238, "strain_percent": 0.0, "size_of_its_own_step_V": 0.0}}], "symmetry": "The two hollow stackings are each other's mirror images, with the same energy and opposite dipoles. So only the first is listed, and the bridge and the eclipsed stacking have no vertical dipole.", "lattice_constant_A": {"r²SCAN+rVV10": 4.238, "rev-vdW-DF2": 4.244, "optB86b-vdW": 4.231, "LDA": 4.147}, "binding_energy_in_the_lower_hollow_meV_per_A2": {"r²SCAN+rVV10": 11.71, "LDA": 8.03}, "stackings": {"first hollow": {"sites": "AbC AcB", "spacing_A": {"r²SCAN+rVV10": 3.494, "rev-vdW-DF2": 3.412, "optB86b-vdW": 3.416, "LDA": 3.279}, "potential's_step_mV": {"r²SCAN+rVV10": 2.2, "rev-vdW-DF2": 8.1, "optB86b-vdW": 7.2, "LDA": 9.4, "HSE06-D3(BJ)": 3.2}, "upward_force_left_on_the_upper_layer_eV_per_A_per_cell": {"HSE06-D3(BJ)": -0.075}, "electrons_moved_up_1e12_per_cm2": {"r²SCAN+rVV10": [-0.1]}, "rise_of_the_mean_potential_at_the_atoms_between_the_layers_mV": {"r²SCAN+rVV10": 3.3, "rev-vdW-DF2": 9.4, "rev-vdW-DF2 with spin–orbit coupling": 10.9, "optB86b-vdW": 8.4, "LDA": 11.4, "HSE06": 4.0}, "shear_mode_of_rigid_layers_per_cm": {"r²SCAN+rVV10": 11.4, "rev-vdW-DF2": 11.9, "optB86b-vdW": 11.9, "LDA": 12.8}, "breathing_mode_of_rigid_layers_per_cm": {"r²SCAN+rVV10": 22.1, "rev-vdW-DF2": 22.5, "optB86b-vdW": 22.5, "LDA": 23.8}, "gap_eV": {"r²SCAN+rVV10": 2.76, "rev-vdW-DF2": 2.215, "rev-vdW-DF2 with spin–orbit coupling": 1.9, "optB86b-vdW": 2.239, "LDA": 2.164, "HSE06": 3.293}, "valence_and_conduction_edges_against_the_vacuum_above_eV": {"r²SCAN+rVV10": [-6.588, -3.827], "rev-vdW-DF2": [-6.401, -4.186], "rev-vdW-DF2 with spin–orbit coupling": [-6.052, -4.152], "optB86b-vdW": [-6.353, -4.115], "LDA": [-6.279, -4.115], "HSE06": [-6.904, -3.61]}, "their_places": {"r²SCAN+rVV10": ["0.18 of the way from Γ to M, with 52% and 48% on the layers from the bottom", "M, with 41% and 59% on the layers from the bottom"], "rev-vdW-DF2 with spin–orbit coupling": ["Γ, with 57% and 43% on the layers from the bottom", "M, with 38% and 62% on the layers from the bottom"], "HSE06": ["0.18 of the way from Γ to M, with 53% and 47% on the layers from the bottom", "M, with 42% and 58% on the layers from the bottom"]}}, "bridge": {"sites": "midway between the hollows", "energy_over_the_first_hollow_meV_per_cell": {"r²SCAN+rVV10": 15.95, "LDA": 17.76, "HSE06-D3(BJ)": 23.37}, "spacing_A": {"r²SCAN+rVV10": 3.629, "LDA": 3.431}, "upward_force_left_on_the_upper_layer_eV_per_A_per_cell": {"HSE06-D3(BJ)": -0.072}}, "eclipsed": {"sites": "AbC CbA", "energy_over_the_first_hollow_meV_per_cell": {"r²SCAN+rVV10": 73.08, "LDA": 68.44, "HSE06-D3(BJ)": 110.03}, "spacing_A": {"r²SCAN+rVV10": 4.23, "rev-vdW-DF2": 4.156, "optB86b-vdW": 4.137, "LDA": 4.092}, "upward_force_left_on_the_upper_layer_eV_per_A_per_cell": {"HSE06-D3(BJ)": -0.058}}}, "sliding_between_the_hollows": {"change_in_the_step_from_the_first_to_the_second_mV": {"r²SCAN+rVV10": -4.3, "rev-vdW-DF2": -16.2, "optB86b-vdW": -14.3, "LDA": -18.7, "HSE06-D3(BJ)": -6.5}, "half_the_change_in_polarisation_pC_per_m": {"r²SCAN+rVV10": 0.019, "rev-vdW-DF2": 0.072, "optB86b-vdW": 0.063, "LDA": 0.083, "HSE06-D3(BJ)": 0.029}, "methods_agree_on_that_change's_sign": "yes", "barrier_from_the_lower_hollow_meV_per_cell": {"r²SCAN+rVV10": 15.95, "LDA": 17.76}, "barrier_from_the_lower_hollow_meV_per_A2": {"r²SCAN+rVV10": 1.026, "LDA": 1.193}, "largest_shear_stress_out_of_the_lower_hollow_MPa": {"r²SCAN+rVV10": 211.0, "LDA": 256.0}}, "lone_wall_between_opposite_domains": {"model": "These are worked out from each method's sliding curve and the layer's stiffness, by the continuum Frenkel–Kontorova model of two flat sheets that share the strain, and not from a cell with a wall in it. A shear wall runs along the slip, and a tensile one across it. The width is the slip over its steepest gradient.", "layer's_C11_and_C12_N_per_m": {"r²SCAN+rVV10": [30.3, 10.2], "rev-vdW-DF2": [27.4, 9.0], "optB86b-vdW": [28.1, 9.1], "LDA": [31.0, 9.7]}, "shear_wall's_energy_eV_per_nm": {"r²SCAN+rVV10": 0.415, "rev-vdW-DF2": 0.414, "optB86b-vdW": 0.422, "LDA": 0.456}, "shear_wall's_width_nm": {"r²SCAN+rVV10": 3.02, "rev-vdW-DF2": 2.78, "optB86b-vdW": 2.78, "LDA": 2.83}, "tensile_wall's_energy_eV_per_nm": {"r²SCAN+rVV10": 0.721, "rev-vdW-DF2": 0.713, "optB86b-vdW": 0.727, "LDA": 0.777}, "tensile_wall's_width_nm": {"r²SCAN+rVV10": 5.26, "rev-vdW-DF2": 4.79, "optB86b-vdW": 4.78, "LDA": 4.82}}, "r²SCAN+rVV10_along_the_long_diagonal": {"shift_from_the_eclipsed_stacking_A": [0.0, 1.223, 2.447, 3.058, 3.67], "energy_meV_per_cell": [73.08, 46.8, 0.0, 9.09, 15.95], "spacing_A": [4.23, 3.915, 3.494, 3.57, 3.629], "potential's_step_mV": [0.0, 0.8, 2.2, 1.9, 0.0]}, "r²SCAN+rVV10_structure_in_the_first_hollow": {"cell_A": [[3.67, -2.1189, 0.0], [3.67, 2.1189, 0.0], [0.0, 0.0, 25.0]], "fractional_positions": {"I": "0.0000 0.0000 0.2920; 0.6667 0.6667 0.4301; 0.0000 0.0000 0.5699; 0.3333 0.3333 0.7080", "Cd": "0.3333 0.3333 0.3611; 0.6667 0.6667 0.6389"}}, "run_times": ["r²SCAN+rVV10 relaxation in VASP, 7 runs (3 to 6 atoms): 107 to 366 s each on 8 vCPUs (AMD EPYC, Intel Xeon).", "r²SCAN+rVV10 relaxation in VASP, 4 runs (6 atoms): 283 to 607 s each on 16 vCPUs (AMD EPYC, Intel Xeon).", "r²SCAN+rVV10 single point and bands in VASP (6 atoms): 189 s on 16 vCPUs (Intel Xeon).", "r²SCAN+rVV10 single points in VASP (6 atoms): 1,122 s on 8 vCPUs (AMD EPYC).", "rev-vdW-DF2 relaxation in VASP, 9 runs (3 to 6 atoms): 35 to 779 s each on 8 vCPUs (AMD EPYC).", "rev-vdW-DF2 single point and bands in VASP (6 atoms): 195 s on 8 vCPUs (AMD EPYC).", "rev-vdW-DF2 single point and bands with spin–orbit coupling in VASP (6 atoms): 470 s on 16 vCPUs (Intel Xeon).", "rev-vdW-DF2 single points in VASP (6 atoms): 388 s on 8 vCPUs (AMD EPYC).", "optB86b-vdW relaxation in VASP, 9 runs (3 to 6 atoms): 48 to 611 s each on 8 vCPUs (AMD EPYC, Intel Xeon).", "optB86b-vdW single point and bands in VASP (6 atoms): 148 s on 8 vCPUs (AMD EPYC).", "optB86b-vdW single points in VASP (6 atoms): 398 s on 8 vCPUs (AMD EPYC).", "LDA relaxation in VASP, 9 runs (3 to 6 atoms): 17 to 349 s each on 8 vCPUs (AMD EPYC, Intel Xeon).", "LDA single point and bands in VASP (6 atoms): 132 s on 8 vCPUs (AMD EPYC).", "LDA single points in VASP (6 atoms): 165 s on 8 vCPUs (AMD EPYC).", "HSE06-D3(BJ) single point in VASP, 3 runs (6 atoms): 282 to 1,078 s each on 32 vCPUs (AMD EPYC, Intel Xeon).", "r²SCAN+rVV10 single points with spin in VASP (6 atoms): 586 s on 8 vCPUs (AMD EPYC).", "r²SCAN+rVV10 single points of the layers, together and alone, in VASP (6 atoms): 611 s on 8 vCPUs (AMD EPYC)."]}